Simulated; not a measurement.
{"series": "The size of Ge on a site of Ni in metals", "what_changes": "the host", "about": "These values are gathered from the members' own records, and the series may have further members that aren't given here. A pair of members is compared in the methods that have both. The methods disagree on it if two put it in opposite orders, each by more than any stated margin, and it's otherwise too close to tell if one is within that margin. Signs are counted likewise. A percentage is null where the mean size is within the margin. Agreement between methods doesn't show that they're right.", "quantities": [{"quantity": "the relaxation volume, in Å³", "methods_and_checks": ["Plane-wave PAW DFT, from supercells' stresses, with each method on its own lattice. On about 4×4×4 k-points the main method (PBEsol, or RPBE in Fe, Co and Ni) missed 63 measured volumes of solutes and vacancies in elemental metals by just over 25% of their mean size on average, with every clear sign right, which narrowly fails a mark that was set beforehand. It was worst in iron and for both vacancies that were checked, whose contractions came out about twice the measured ones. No compound was checked. The series' departures from straight lines depend on the k-mesh, and are unsure."], "members": [{"member": "B2 NiAl", "PBEsol": 7.7, "r²SCAN": 7.5, "RPBE": 8.3}, {"member": "fluorite-type NiSi2", "PBEsol": 14.8, "r²SCAN": 15.8, "RPBE": 15.9}, {"member": "orthorhombic NiSi", "PBEsol": 8.4, "r²SCAN": 9.2, "RPBE": 9.9}], "agreement": {"margin": 0.7, "all methods": {"on_each_member's_sign": {"agree": 3, "disagree": 0}, "on_each_pair's_order": {"agree": 2, "disagree": 0, "too_close_to_tell": 1}}, "r²SCAN against PBEsol": {"on_each_member's_sign": {"agree": 3, "disagree": 0}, "on_each_pair's_order": {"agree": 2, "disagree": 0, "too_close_to_tell": 1}, "mean_difference": 0.533, "mean_absolute_difference_as_percent_of_the_mean_size": 6.5, "mean_absolute_difference_in_changes_between_members_as_percent_of_their_mean_size": 16.9}, "RPBE against PBEsol": {"on_each_member's_sign": {"agree": 3, "disagree": 0}, "on_each_pair's_order": {"agree": 2, "disagree": 0, "too_close_to_tell": 1}, "mean_difference": 1.07, "mean_absolute_difference_as_percent_of_the_mean_size": 10.4, "mean_absolute_difference_in_changes_between_members_as_percent_of_their_mean_size": 12.7}}}]}